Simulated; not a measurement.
{"material": "amorphous In₁₅Se₇₇Te₈", "nominal_atomic_percent": {"In": 15.0, "Se": 77.0, "Te": 8.0}, "how_its_cells_were_made": "A learned potential (a NEP) cooled 6 melts of about 100 atoms (starting temperature 1200 K) at 0.7 K/ps, under 0.3 GPa, and another, PET-MAD, annealed them. VASP, in r²SCAN+rVV10 without spin, then relaxed each glass's atoms and volume at 0 K. The melts were cooled under a load, which was chosen to bring six trial glasses near their measured densities. So fast a quench leaves more disorder than a real glass has, and the composition may really crystallise or unmix.", "cells": 6, "density": {"method": "The volume that VASP's r²SCAN+rVV10 gave after the learned potential's quench.", "known_error": "It was about 4% under the measured density in 32 chalcogenide glasses and films.", "g_per_cm3": 4.87}, "thermal_conductivity": {"method": "Calculated by the harmonic theory of Allen and Feldman, in r²SCAN+rVV10 without spin, by our plane-wave PAW DFT code. That relaxed each cell's atoms again at its volume, to 0.003 eV/Å, and found its force constants by perturbation theory, at 300 eV and Γ. They were interpolated to 4×4×4 wavevectors, with the long-ranged forces of the Born charges. Those forces are left out in cells 1, 3, 4 and 5, where the filled and empty levels at that k-point, which may be a defect's, lie within 0.5 eV, and the levels there are smeared by 0.05 eV. A mode's diffusivity sums its couplings to the others by the heat flux, and we gave that sum's delta function a Gaussian's standard deviation of 0.33 to 0.36 meV, which is four spacings of the lower half of the modes. The modes have Bose–Einstein statistics, and the structure is frozen at every temperature. Anharmonicity, the long free paths of sound waves, any electrons' heat and a film's interfaces are left out.", "known_error": "It usually reads low, and it failed its check on changes. For about 35 chalcogenide glasses and films at room temperature, it gave a median of about 0.75 of the measured value, and 0.6 to 1.15 for eight in ten. Most bulk selenides read about 0.7, as did Ge₂Sb₂Te₅, the best-measured film, while one laboratory's films and two Te-rich glasses mostly read high. It followed the changes among bulk Ge–Ga–Se glasses, but among like tellurides it did worse than assuming none. Other temperatures are unchecked, and many such glasses soften or crystallise below 600 K.", "numerical_tests": "In tests on about ten chalcogenide cells, another k-point moved the value at 300 K by up to 4%, and the recommended 500 eV by about 1% at most. Leaving out the Born charges' forces lowered it by 2 to 6%. VASP's force constants, with our own sum, gave 7% more in one cell. Twice the atoms moved GeSe₂'s by −1 ± 3%.", "cautions": ["Some of these results are doubtful; see the notes after them."], "at_300_k_w_per_m_k": 0.144, "its_standard_error_over_the_cells": 0.002, "by_cell_at_300_k_w_per_m_k": {"1": 0.14, "2": 0.149, "3": 0.152, "4": 0.137, "5": 0.145, "6": 0.143}, "thermal_diffusivity_at_300_k_mm2_per_s": 0.109, "by_temperature_w_per_m_k": {"100 K": 0.133, "150 K": 0.14, "200 K": 0.142, "250 K": 0.143, "300 K": 0.144, "400 K": 0.145, "500 K": 0.145, "600 K": 0.145}, "notes_on_the_results": {"cautions": ["In cell 1, some interpolated modes away from Γ are imaginary, and are left out."]}}, "minimum_thermal_conductivity": {"method": "Cahill and Pohl's formula, for comparison, with the speeds of sound from Voigt's averages of VASP's r²SCAN+rVV10 elastic constants. For those a learned potential proposed how the ions follow a strain.", "known_error": "It reads high. For about 35 chalcogenides, the value at 300 K was a median 1.3 times the measured one, and 1.1 to 2.1 for eight in ten. Such cells' Young's moduli average about 14% under the measured ones, so the speeds are probably a little low.", "longitudinal_and_transverse_speeds_km_per_s": [2.27, 1.21], "at_300_k_w_per_m_k": 0.27, "at_high_temperature_w_per_m_k": 0.27}, "thermodynamics": {"method": "Our harmonic sums over the same r²SCAN+rVV10 modes of our DFT code, at constant volume.", "known_error": "They weren't checked against measurements. They leave out anharmonicity, expansion, the glass transition and the configurational entropy.", "heat_capacity_j_per_g_k": {"100 K": 0.212, "150 K": 0.245, "200 K": 0.26, "250 K": 0.267, "300 K": 0.272, "400 K": 0.276, "500 K": 0.279, "600 K": 0.28}, "vibrational_entropy_at_300_k_j_per_k_and_mole_of_atoms": 44.5, "zero_point_energy_mev_per_atom": 22.9}, "vibrations": {"method": "Our sums over the same harmonic r²SCAN+rVV10 modes and Allen–Feldman diffusivities of our DFT code, with the cells pooled. A participation ratio is 1 where all atoms share a mode's energy equally.", "known_error": "They weren't checked against measurements. In four cells of various glasses, VASP's wavenumbers agreed within about 5 cm⁻¹ (root mean square). So small a cell describes the lowest band poorly, and overstates a localised mode's participation ratio.", "columns": ["per cent of the modes", "their mean diffusivity in mm²/s", "per cent of the conductivity at 300 K", "their mean participation ratio at Γ", "per cent of the infrared intensity at Γ, by the Born charges of cells 2 and 6"], "by_wavenumber_per_cm": {"0 to 20": [3.0, 0.427, 12.1, 0.38, 0.4], "20 to 40": [10.5, 0.258, 25.9, 0.47, 2.2], "40 to 60": [12.8, 0.19, 23.2, 0.48, 4.2], "60 to 80": [12.0, 0.135, 15.4, 0.43, 5.9], "80 to 100": [10.0, 0.101, 9.5, 0.39, 5.2], "100 to 120": [7.6, 0.068, 4.9, 0.29, 6.7], "120 to 140": [5.2, 0.039, 1.9, 0.17, 7.3], "140 to 160": [5.4, 0.033, 1.6, 0.14, 12.0], "160 to 180": [6.1, 0.029, 1.6, 0.14, 15.3], "180 to 200": [5.5, 0.031, 1.5, 0.15, 15.9], "200 to 220": [6.7, 0.024, 1.4, 0.15, 10.4], "220 to 240": [5.5, 0.014, 0.7, 0.09, 7.7], "240 to 260": [5.1, 0.006, 0.3, 0.05, 4.3], "260 to 280": [3.7, 0.004, 0.1, 0.04, 1.9], "280 to 300": [0.8, 0.0, 0.0, 0.02, 0.6], "300 to 320": [0.1, 0.0, 0.0, 0.02, 0.0]}}, "run_times": ["r²SCAN+rVV10 relaxation, perturbation theory and Allen–Feldman sums in our DFT code, 4 runs (97 to 103 atoms): 909 to 1,128 s each on 16 vCPUs (AMD EPYC).", "r²SCAN+rVV10 relaxation, perturbation theory with a field and Allen–Feldman sums in our DFT code, 2 runs (103 atoms): 1,125 to 1,165 s each on 16 vCPUs (AMD EPYC)."]}